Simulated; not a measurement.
{"formula": "CaCr2O6", "space_group": "C2/m", "property": "relaxed structure and formation energy", "method": {"name": "r²SCAN+U (U = 1 eV on Cr)", "program": "dft", "known_error": "On oxides and halides with a U in our tests, it missed measured formation enthalpies by 0.03 eV per atom and volumes by 1% on average. Its competing phases and elements may have used any of our builds. Put on one zero, their energies agreed within 0.13 meV per atom in nine of ten, but about one magnetic run in fifty ended in another state."}, "notes": ["A learned potential took the relaxation's first steps, and DFT finished it. No distortion of lower symmetry was looked for, except any that an order of spins or orbitals brings, so the crystal may be unstable against one.", "The hull is built from a list of measured and predicted phases of these elements, in the same method. Most of those were relaxed by a learned potential and then loosely by DFT, which in a few left the potential's cell as it was.", "The energies of the metals with a U, and of O₂, F₂ and Cl₂, each have a shift that is fitted to measured formation enthalpies.", "A label such as O1 counts that element's sites, in the structure's order.", "The formation energy is relative to fcc Ca, Cr's fitted energy and O₂'s fitted energy.", "Our list of phases has no other structure of this formula, so none was compared.", "Its gap is called direct or indirect in the zone of the magnetic cell, which is twice as large as the crystal's primitive cell and folds its bands.", "r²SCAN+U can choose the wrong magnetic order, or give one to a crystal that really has none."], "caution": "Some of these results are doubtful; see the notes after them.", "structure": {"cell": {"a": 10.51, "b": 3.732, "c": 6.704, "beta": 104.59}, "sites": [["Ca", "2a", 0, 0, 0], ["Cr", "4i", 0.2388, 0, 0.6659], ["O", "4i", 0.0993, 0, 0.7189], ["O", "4i", 0.2403, 0, 0.3879], ["O", "4i", 0.3715, 0, 0.8686]], "relaxed_in": "r²SCAN+U (U = 1 eV on Cr)", "before_relaxation": {"source": "a calculated one from the Alexandria database", "space_group": "C2/m", "cell": {"a": 10.906, "b": 3.795, "c": 6.802, "beta": 103.73}, "sites": [["Ca", "2a", 0, 0, 0], ["Cr", "4i", 0.2455, 0, 0.6685], ["O", "4i", 0.1124, 0, 0.738], ["O", "4i", 0.2392, 0, 0.3877], ["O", "4i", 0.3808, 0, 0.8572]]}}, "values": {"formation_energy_eV_per_atom": -2.207, "energy_above_hull_meV_per_atom": 123, "band_gap_eV": 0.97, "gap_is_direct": false, "least_direct_gap_eV": 1.18, "density_g_per_cm3": 3.13, "volume_Å3_per_atom": 14.14, "magnetic_order": "antiferromagnetic", "kind_of_order_is_decided_in_this_method": false, "net_moment_μB_per_formula_unit": 0.0, "dimensions_of_bonding": 3, "is_polar": false, "nearest_neighbours_Å": {"Cr–O": 1.59, "Ca–O": 2.34}, "neighbours": {"Ca": "6 O (4 at 2.34 and 2 at 2.37 Å) [CaO₆ octahedron, angles 74 to 106°; 2 more O at 3.14 Å]", "Cr": "5 O at 1.59 to 1.92 Å", "O1": "1 Cr at 1.59 Å and 1 Ca at 2.37 Å", "O2": "3 Cr (1 at 1.87 and 2 at 1.92 Å)", "O3": "1 Cr at 1.68 Å and 2 Ca at 2.34 Å"}, "shortest_distances_of_other_pairs_Å": {"Cr–Cr": 2.96, "Ca–Cr": 3.6, "Ca–Ca": 3.73}, "lowest_mixture_of_other_formulas": [{"formula": "CaCrO4", "space_group": "I4_1/amd", "share_of_atoms": 0.667, "formation_energy_eV_per_atom": -2.456, "structure_is_from": "the Materials Project"}, {"formula": "CrO2", "space_group": "P4_2/mnm", "share_of_atoms": 0.333, "formation_energy_eV_per_atom": -2.077, "structure_is_from": "the Materials Project"}], "energy_above_that_mixture_meV_per_atom": 123}, "notes_on_the_results": {"notes": ["Through its 6 O, Ca shares edges with 2 Ca, and corners with 6 Cr. Through its 5 O, Cr shares edges with 2 Cr, and corners with 3 Ca and 2 Cr (Cr–O–Cr 152°).", "The relaxed crystal is itself among the listed phases, one built by analogy with a form of CaV₂O₆.", "The magnetic order is undecided, since the lowest states are too close to rank with confidence.", "The gap depends on the order: in r²SCAN+U and on the same k-points, another state, with a net moment of 2.0 μB per formula unit, has a gap that is 0.19 eV narrower.", "Occupations of the d shells' natural orbitals, out of 1 for each spin, with U = 1 eV on Cr: Cr, majority 0.96, 0.46, 0.45, 0.43, 0.37 and minority 0.39, 0.38, 0.34, 0.31, 0.18.", "The electrons with a U may settle in several states, and this is the lowest that a search found in this cell.", "In our tests on oxides of tetravalent or pentavalent Cr, so narrow a gap in r²SCAN with a U was typically a quarter of HSE06's. So it may be several times too narrow, though the only one that we could set against measurement was too wide."]}, "run_times": {"relaxation_and_ground_state": ["The learned potential PET-OMat, first guess at the structure, which DFT may not use (9 atoms): 16 s on 4 vCPUs (Intel Xeon).", "r²SCAN+U single point, 13 runs: from 11 s (9 atoms, 72 k-points, spin-polarised) to 25 s (9 atoms, 108 k-points, spin-polarised, light settings) on 4 vCPUs (Intel Xeon), summing to 3.2 min.", "r²SCAN+U single point, 12 runs (spin-polarised): from 5 s (18 atoms, 60 k-points, light settings) to 17 s (36 atoms, 32 k-points, light settings) on 16 vCPUs, summing to 2.2 min.", "r²SCAN+U search for the lowest filling of the orbitals, 2 runs (spin-polarised, light settings): 18 s (18 atoms, 12 k-points) and 33 s (9 atoms, 25 k-points) on 4 vCPUs (Intel Xeon).", "r²SCAN+U relaxation (9 atoms, 144 k-points, spin-polarised, 8 steps): 10 s on 16 vCPUs (AMD EPYC).", "r²SCAN+U single point with band energies, 2 runs (18 atoms, 180 k-points, spin-polarised): 30 s (bands at 53 k-points) and 35 s (bands at 146 k-points) on 16 vCPUs (Intel Xeon).", "Together these used 72 vCPU-minutes."]}}